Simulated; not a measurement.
{"formula": "Ga3AlP4", "space_group": "P-43m", "property": "a dopant's or impurity's charge states, levels and formation energy", "of": {"defect": "Pb on Ga's site"}, "series": ["Guests on Ga's site in Ga3AlP4 (P-43m)", "Pb on Ga's site in different crystals"], "results": {"r²SCAN": {"method": {"name": "r²SCAN supercell at one k-point, searched from several starting structures in PBEsol, corrected for its size, and set against HSE06's band edges, with the energies of the states that are stable or nearly so from a larger supercell of 96 atoms", "program": "VASP 6.6.1 for the supercells and the alignment of the band edges, and our DFT code for the host's permittivities, gap in HSE06 and competing phases, with our own scripts for the search, the relaxations and the size correction", "known_error": "As it's run here, 16 levels of single donors were 0.12 eV from measured ones on average, or 39% of their mean depth. It gave no value for 4 more, which may be the harder ones. The tests of the method as it's run here weren't blind: the calculation, and our rules for which values count, were refined after results on those cases had been seen, though nothing was fitted to them. With earlier builds and no larger supercell, a blind test missed our pass mark on 20 donors, whose depths were 0.15 eV from measured ones on average (75% of the mean depth). Formation energies were checked only for 8 interstitial 3d metals in Si, and were 0.43 eV (16%) from measured ones on average, and mostly too low.", "formation_energies": "They are VASP's, all raised by 0.02 eV, which is our DFT code's difference from it on single points at a charge of +1, each with its own elements. That is because VASP's PAW files here are lighter."}, "values": {"host_band_gap_in_HSE06_eV": 2.29, "stable_charges": [1, 0, -1], "transition_levels": [{"charges": "+1/0", "above_valence_band_eV": 1.59, "below_conduction_band_eV": 0.7}, {"charges": "0/-1", "above_valence_band_eV": 2.01, "below_conduction_band_eV": 0.27}], "formation_energy_with_fermi_level_at_valence_band_top_eV": {"+1": 0.03, "0": 1.62, "-1": 3.63}, "formation_energy_with_fermi_level_in_mid_gap_eV": 1.17, "growth_for_these_energies": {"favours_the_defect": "most", "chemical_potentials_from_elements_at_0_K_eV": {"Pb": -0.04, "Ga": -1.0}, "in_equilibrium_with": ["solid Pb₃P₂ from Alexandria", "solid PbP₇ from the Materials Project", "solid GaP from the Materials Project"]}, "unpaired_electrons": {"+1": 0, "0": 1, "-1": 0}}, "bader_charges": {"method": "Bader's partition of r²SCAN's density in our DFT code, on VASP's structures and spins, in units of e. They are usually much smaller than formal charges.", "by_the_cell's_charge": {"+1": {"guest": 0.75, "atom_that_it_replaces": 0.92, "nearest_neighbours": [{"element": "P", "count": 4, "mean_charge": -1.11, "in_the_perfect_crystal": -1.24}]}, "0": {"guest": 0.69, "atom_that_it_replaces": 0.92, "nearest_neighbours": [{"element": "P", "count": 4, "mean_charge": -1.2, "in_the_perfect_crystal": -1.24}]}, "−1": {"guest": 0.65, "atom_that_it_replaces": 0.92, "nearest_neighbours": [{"element": "P", "count": 4, "mean_charge": -1.29, "in_the_perfect_crystal": -1.24}]}}}, "second_code": {"method": "Our DFT code repeated the stable states in r²SCAN as single points on VASP's structures and spins, with its own PAW files and its own energies of the elements. It then searched each for a lower electronic state, with the spin free and the atoms held. The structures, the band edges, any change in a larger supercell and any hydrogen-like estimate are taken from the first calculation, so those aren't checked.", "levels_above_valence_band": {"(+1/0)": {"VASP_eV": 1.59, "dft_eV": 1.59, "difference_as_percent_of_the_gap": 0.3}, "(0/−1)": {"VASP_eV": 2.01, "dft_eV": 2.01, "difference_as_percent_of_the_gap": -0.3}}, "formation_energy_from_the_elements_in_mid_gap": {"VASP_eV": 2.12, "dft_eV": 2.14, "difference_as_percent": 0.8}, "search_by_charge": {"+1": "It found no state more than 0.05 eV lower.", "0": "It found no state more than 0.05 eV lower.", "−1": "It found no state more than 0.05 eV lower."}}, "g0w0": {"method": "Our DFT code ran G₀W₀ from r²SCAN, without spin–orbit coupling, on the host's own cell, with a k-mesh of 3×3×3, and on the defect's closed shells, with the supercell's 48 sites and one k-point. A closed shell's quasiparticle gives the level with the atoms held, and our own code corrects that for the cell's size, taking its charge as a point. VASP's energy of the relaxation that follows is added where an electron leaves, and subtracted where one arrives. A level that takes several electrons at once is the mean of its steps. These levels weren't converged in the cell's size or checked against measurements, and a d or f level can depend strongly on the functional from which G₀W₀ starts.", "host's_gap_eV": 2.5, "levels": {"(+1/0)": {"r²SCAN's_level_as_percent_of_HSE06's_gap": 69, "G₀W₀'s_level_above_its_valence_band_eV": 1.76, "as_percent_of_its_gap": 71, "steps": [{"from_charge": 1, "to_charge": 0, "G₀W₀'s_level_with_the_atoms_held_eV": 1.92, "r²SCAN's_relaxation_energy_eV": 0.18, "change_in_a_larger_supercell_eV": 0.02}]}, "(0/−1)": {"r²SCAN's_level_as_percent_of_HSE06's_gap": 88, "G₀W₀'s_level_above_its_valence_band_eV": 2.17, "as_percent_of_its_gap": 87, "steps": [{"from_charge": -1, "to_charge": 0, "G₀W₀'s_level_with_the_atoms_held_eV": 1.84, "r²SCAN's_relaxation_energy_eV": 0.31, "change_in_a_larger_supercell_eV": 0.02}]}}}}, "HSE06": {"method": {"name": "HSE06 supercell at one k-point, with the atoms relaxed from where r²SCAN left them after a search in PBEsol, and corrected for its size, with r²SCAN's changes of energy in a larger supercell of 96 atoms", "program": "Our DFT code, after the semilocal runs in VASP 6.6.1, with our own scripts for the search, the relaxations and the size correction", "known_error": "As it's run here, 19 levels of single donors were 0.10 eV from measured ones on average, or 32% of their mean depth. It gave no value for 1 more, which may be the harder ones. The tests of the method as it's run here weren't blind: the calculation, and our rules for which values count, were refined after results on those cases had been seen, though nothing was fitted to them. With an earlier build of VASP, no larger supercell and the atoms held, a blind test missed our pass mark on 20 donors, whose depths were 0.13 eV from measured ones on average (59% of the mean depth)."}, "values": {"host_band_gap_eV": 2.29, "stable_charges": [1, 0, -1], "transition_levels": [{"charges": "+1/0", "above_valence_band_eV": 1.7, "below_conduction_band_eV": 0.59}, {"charges": "0/-1", "above_valence_band_eV": 2.04, "below_conduction_band_eV": 0.25}], "capture_of_a_carrier": {"charge_before": 0, "captures": "hole", "zero_phonon_line_eV": 1.7, "relaxation_energy_eV": 0.23, "mean_phonon_energy_meV": 38, "huang_rhys_factor": 6.1, "classical_barrier_to_nonradiative_capture_eV": 2.32, "emission_peak_if_radiative_eV": 1.47, "emission_width_at_300_K_eV": 0.28}}}, "DD-RSH-CAM": {"method": {"name": "DD-RSH-CAM supercell at one k-point, with the atoms relaxed from where r²SCAN left them after a search in PBEsol, and corrected for its size, with r²SCAN's changes of energy in a larger supercell of 96 atoms", "program": "Our DFT code, after the semilocal runs in VASP 6.6.1, with our own scripts for the search, the relaxations and the size correction", "known_error": "As it's run here, 20 levels of single donors were 0.15 eV from measured ones on average, or 50% of their mean depth, and mostly too deep. The tests of the method as it's run here weren't blind: the calculation, and our rules for which values count, were refined after results on those cases had been seen, though nothing was fitted to them. With an earlier build of VASP, no larger supercell and the atoms held, a blind test missed our pass mark on 17 donors, whose depths were 0.19 eV from measured ones on average (79% of the mean depth)."}, "values": {"host_band_gap_eV": 2.37, "stable_charges": [1, 0, -1], "transition_levels": [{"charges": "+1/0", "above_valence_band_eV": 1.82, "below_conduction_band_eV": 0.56}, {"charges": "0/-1", "above_valence_band_eV": 2.13, "below_conduction_band_eV": 0.24}], "capture_of_a_carrier": {"charge_before": 0, "captures": "hole", "zero_phonon_line_eV": 1.82, "relaxation_energy_eV": 0.2, "mean_phonon_energy_meV": 40, "huang_rhys_factor": 5.1, "classical_barrier_to_nonradiative_capture_eV": 3.24, "emission_peak_if_radiative_eV": 1.61, "emission_width_at_300_K_eV": 0.26}}}}, "formation_energy_from_the_elements_in_mid_gap": {"about": "The guest comes from its element at 0 K, and any atom that it replaces returns to its own, so no compound limits their chemical potentials. The Fermi level is in the middle of HSE06's gap, and each method has its own lowest charge there. The elements have r²SCAN's structures and magnetic orders in each method, but for weak moments and moves worth under 0.05 eV, and any change that r²SCAN found in a larger supercell is added in each. Unless it's noted otherwise, the r²SCAN and rev-vdW-DF2 values are VASP's, shifted by our DFT code's difference from it on single points in r²SCAN. The HSE06 value comes from the same code and supercells as its levels, with no dispersion forces. The rev-vdW-DF2 value comes from single points in VASP on r²SCAN's structures and spins, at each charge within 0.5 eV of the lowest in r²SCAN. HSE06's and rev-vdW-DF2's formation energies haven't been checked against measurements.", "r²SCAN": {"program": "VASP, shifted towards our DFT code", "charge": 1, "energy_eV": 2.14}, "HSE06": {"program": "our DFT code", "charge": 1, "energy_eV": 2.21, "by_charge_with_fermi_level_at_valence_band_top_eV": {"+1": 1.06, "0": 2.76, "−1": 4.8}}, "rev-vdW-DF2": {"program": "VASP, shifted towards our DFT code", "charge": 1, "energy_eV": 2.22}, "agreement": {"on_the_sign": "they agree", "spread_eV": 0.08, "spread_as_percent_of_the_mean_size": 4}}, "explaining_quantities": {"about": "These are for the first supercell, and the charges that came out stable, except those whose energy is only an estimate. Each functional relaxes from the last one's structure, and stops once it's predicted to gain under 8 meV more (16 in r²SCAN, after its first step), so distances may be a few hundredths of an Å off its own minimum, or still the last one's. One k-point can split bonds that should be equal, by as much as 6% for a soft centre in a narrow gap, and so a splitting of that size doesn't show a real distortion. A guest's move off its site may be false too. Orbitals are Kohn–Sham ones at the supercell's one k-point, which misses the band edges, and count from that functional's own valence-band top with no correction for the cell's charge, so they aren't transition levels. The nearest atoms needn't all be bonded.", "host_band_edges_on_r²SCAN's_structure_with_the_mean_potentials_aligned": {"r²SCAN": {"valence_band_top_eV": 0.0, "conduction_band_bottom_eV": 1.89}, "HSE06": {"valence_band_top_eV": -0.26, "conduction_band_bottom_eV": 2.03}}, "host_static_permittivity_in_r²SCAN_principal_values": [10.9, 10.9, 10.9], "r²SCAN": {"moments_and_shares": "within VASP's atomic spheres", "nearest_atoms_of_the_replaced_atom_Å": {"P": [2.36, 2.36, 2.36, 2.36]}, "by_charge": {"+1": {"no_atom_moved_in_this_functional": true, "nearest_atoms_Å": {"P": [2.57, 2.57, 2.57, 2.57]}, "guest_off_its_site_Å": 0.01, "largest_move_of_a_host_atom_Å": 0.21, "the_cell's_moment_μB": 0, "highest_filled_orbital": {"eV": -0.69, "percent_on_the_guest": 2}, "lowest_empty_orbital": {"eV": 1.56, "percent_on_the_guest": 27}}, "0": {"no_atom_moved_in_this_functional": true, "nearest_atoms_Å": {"P": [2.64, 2.64, 2.64, 2.64]}, "guest_off_its_site_Å": 0.01, "largest_move_of_a_host_atom_Å": 0.29, "the_cell's_moment_μB": 1, "moment_on_the_guest_μB": 0.1, "highest_filled_orbital": {"eV": 1.35, "percent_on_the_guest": 26}, "lowest_empty_orbital": {"eV": 1.72, "percent_on_the_guest": 24}}, "-1": {"nearest_atoms_Å": {"P": [2.71, 2.71, 2.71, 2.83]}, "guest_off_its_site_Å": 0.3, "largest_move_of_a_host_atom_Å": 0.74, "the_cell's_moment_μB": 0, "highest_filled_orbital": {"eV": 1.34, "percent_on_the_guest": 22}, "lowest_empty_orbital": {"eV": 2.09, "percent_on_the_guest": 5}}}}, "HSE06": {"moments_and_shares": "Hirshfeld's and Voronoi's, in our DFT code", "nearest_atoms_of_the_replaced_atom_Å": {"P": [2.36, 2.36, 2.36, 2.36]}, "by_charge": {"+1": {"nearest_atoms_Å": {"P": [2.54, 2.54, 2.54, 2.54]}, "guest_off_its_site_Å": 0.0, "largest_move_of_a_host_atom_Å": 0.18, "the_cell's_moment_μB": 0, "highest_filled_orbital": {"eV": -0.74, "percent_on_the_guest": 1}, "lowest_empty_orbital": {"eV": 2.12, "percent_on_the_guest": 13}}, "0": {"no_atom_moved_in_this_functional": true, "nearest_atoms_Å": {"P": [2.64, 2.64, 2.64, 2.64]}, "guest_off_its_site_Å": 0.01, "largest_move_of_a_host_atom_Å": 0.29, "the_cell's_moment_μB": 1, "moment_on_the_guest_μB": 0.12, "highest_filled_orbital": {"eV": 1.52, "percent_on_the_guest": 15}, "lowest_empty_orbital": {"eV": 2.15, "percent_on_the_guest": 12}}, "-1": {"nearest_atoms_Å": {"P": [2.7, 2.7, 2.71, 2.79]}, "guest_off_its_site_Å": 0.32, "largest_move_of_a_host_atom_Å": 0.71, "the_cell's_moment_μB": 0, "highest_filled_orbital": {"eV": 1.47, "percent_on_the_guest": 13}, "lowest_empty_orbital": {"eV": 2.5, "percent_on_the_guest": 4}}}}, "DD-RSH-CAM": {"moments_and_shares": "Hirshfeld's and Voronoi's, in our DFT code", "nearest_atoms_of_the_replaced_atom_Å": {"P": [2.37, 2.37, 2.37, 2.37]}, "by_charge": {"+1": {"nearest_atoms_Å": {"P": [2.54, 2.54, 2.54, 2.54]}, "guest_off_its_site_Å": 0.0, "largest_move_of_a_host_atom_Å": 0.17, "the_cell's_moment_μB": 0, "highest_filled_orbital": {"eV": -0.72, "percent_on_the_guest": 1}, "lowest_empty_orbital": {"eV": 2.29, "percent_on_the_guest": 12}}, "0": {"nearest_atoms_Å": {"P": [2.63, 2.63, 2.63, 2.63]}, "guest_off_its_site_Å": 0.01, "largest_move_of_a_host_atom_Å": 0.27, "the_cell's_moment_μB": 1, "moment_on_the_guest_μB": 0.12, "highest_filled_orbital": {"eV": 1.59, "percent_on_the_guest": 14}, "lowest_empty_orbital": {"eV": 2.33, "percent_on_the_guest": 11}}, "-1": {"nearest_atoms_Å": {"P": [2.69, 2.69, 2.7, 2.78]}, "guest_off_its_site_Å": 0.34, "largest_move_of_a_host_atom_Å": 0.71, "the_cell's_moment_μB": 0, "highest_filled_orbital": {"eV": 1.51, "percent_on_the_guest": 13}, "lowest_empty_orbital": {"eV": 2.61, "percent_on_the_guest": 4}}}}}, "structure": {"host": {"relaxed_in": "r²SCAN", "relaxed_by": "our DFT code", "cell": {"a": 5.459}, "sites": [["Ga", "3c", 0, 0.5, 0.5], ["Al", "1a", 0, 0, 0], ["P", "4e", 0.25, 0.25, 0.25]], "starting_structure": "an ordered model of a disordered alloy, made by putting other elements into a structure from the Materials Project or the Crystallography Open Database and relaxing it with the learned potential PET-OMat"}, "defect_in_r²SCAN": {"supercell_vectors_Å": [[-5.459, -5.459, 5.459], [-5.459, 5.459, 5.459], [-5.459, 0.0, -10.919]], "the_16_nearest_atoms_from_the_guest_by_charge_Å": {"+1": [["P", 1.49, -1.48, -1.48], ["P", -1.49, 1.49, -1.48], ["P", -1.49, -1.48, 1.49], ["P", 1.49, 1.49, 1.48], ["Al", -0.03, -2.76, -2.77], ["Al", 0.03, -2.76, 2.77], ["Ga", 2.78, -2.76, 0.03], ["Ga", -2.78, -2.76, -0.02], ["Ga", 2.78, 0.04, -2.76], ["Ga", -2.78, 0.04, 2.77], ["Al", 0.01, 2.78, -2.77], ["Ga", -2.78, -0.02, -2.77], ["Al", -0.01, 2.78, 2.78], ["Ga", 2.78, -0.01, 2.78], ["Ga", 2.78, 2.79, -0.01], ["Ga", -2.78, 2.79, 0.02]], "0": [["P", -1.52, 1.54, -1.52], ["P", 1.51, 1.54, 1.53], ["P", -1.52, -1.53, 1.53], ["P", 1.52, -1.53, -1.52], ["Ga", 2.77, 0.02, -2.75], ["Ga", -2.78, 0.02, 2.76], ["Al", -0.01, -2.77, -2.78], ["Ga", 2.77, 0.01, 2.78], ["Al", 0.01, -2.77, 2.78], ["Ga", -2.78, 0.0, -2.77], ["Ga", 2.78, -2.77, 0.01], ["Ga", -2.79, -2.77, -0.01], ["Al", 0.0, 2.79, -2.77], ["Ga", 2.78, 2.79, 0.0], ["Al", -0.01, 2.79, 2.78], ["Ga", -2.78, 2.79, 0.01]], "-1": [["P", -1.76, 1.59, -1.31], ["P", -1.66, -1.41, 1.62], ["P", 1.28, 1.62, 1.76], ["P", 1.54, -1.75, -1.6], ["Ga", 2.58, 0.06, -2.61], ["Ga", 2.59, -2.75, 0.19], ["Ga", 2.53, 2.84, 0.21], ["Al", -0.23, -2.75, -2.63], ["Al", -0.26, 2.83, -2.57], ["Ga", 2.54, 0.09, 2.97], ["Ga", -2.99, 0.08, -2.58], ["Al", -0.24, -2.7, 2.93], ["Ga", -2.98, -2.7, 0.19], ["Al", -0.25, 2.85, 2.96], ["Ga", -2.95, 0.06, 2.89], ["Ga", -3.01, 2.84, 0.19]]}}}, "notes": {"on all the methods": ["Charges from +1 to −1 were calculated, in a supercell of 48 atoms whose images lie 9.5 Å apart. There, at one mean-value k-point, away from Γ, VASP relaxed 25 defect structures with PBEsol, and then, with r²SCAN, the best at each charge that the defect held. A relaxation stops, often at its first step in the second functional, once it is predicted to gain under 4 meV more in the first or 8 meV in the second (16 after its first step), and that gain is counted. One that runs out of steps may have up to 50 meV left. The size correction (after Kumagai and Oba) uses a static permittivity of 10.9. Of the structures in PBEsol, 12 began from random distortions, at charges of +1, 0 and −1. Where PBEsol left other forms near the best there, the lowest few were relaxed in r²SCAN too. Last, two in PBEsol began from the best structure of a nearby charge. That stage found no clearly lower state that is counted. Since the first supercell's size can decide between close structures, one more of them, at a charge of −1, was relaxed in r²SCAN in a larger one too. No clearly lower state came of that.", "Spin–orbit coupling is left out, and could move a level in the 6p shell of Pb by half an eV or more, though hardly one in its 6s shell.", "Only the nearest neighbours are listed, so longer bonds may be left out.", "Every value leaves out spin–orbit coupling, which in r²SCAN narrows the host's gap by 0.02 eV (1%).", "The host was relaxed with its symmetry kept. On a coarser k-mesh that both codes took, VASP's gap with the supercell's PAW files differs from our DFT code's in HSE06 by +0.000 eV (+0.0%), and in DD-RSH-CAM by +0.007 eV (+0.3%).", "DD-RSH-CAM's share of exact exchange comes from the electronic permittivity in r²SCAN, and wasn't made self-consistent. Fitted to the screening in the random-phase approximation on r²SCAN's bands, its inverse range is 1.25 Å⁻¹.", "The search can still miss a lower structure. In 91 settled defects of a random sample, twelve further random starting structures at each charge that they held lowered the least energy at some Fermi level by over 0.1 eV in 11, in r²SCAN's first supercell. The median of those falls was 0.4 eV (17% of the gap), and the largest 1.9 eV. Counting unstable charges too, 27 of 424 states fell by over 0.1 eV. This record's values include no such further random structures.", "To scale any error here, 0.1 eV is 4.4% of this crystal's gap in HSE06. The tests and other runs of ours that the methods' notes cite mostly used earlier builds of the programs."], "on r²SCAN": ["Aligned by the mean electrostatic potential, HSE06's valence-band top lies 0.26 eV below r²SCAN's, and its conduction-band bottom 0.14 eV above r²SCAN's, whose gap is 1.89 eV with the supercell's settings. Unless it is said below, a deep level stays put while those edges move, so its depth changes by that edge's shift.", "With r²SCAN, VASP also relaxed the states that are stable or nearly so in a larger supercell, of 96 atoms whose images lie 13.4 Å apart, and corrected them likewise. That changed their energies by −0.02 eV at +1, 0.00 eV at 0 and +0.02 eV at −1. The results include those changes, while the structures and the relaxation that follows a capture are the first cell's. Any other charge takes the change of the nearest one that was repeated. Counting from the valence-band top, the first cell alone gave (+1/0) at 1.57 eV; (0/−1) at 1.99 eV.", "At a charge of +1, it has 4 P at 2.57 Å, where Ga had 4 P at 2.36 Å. At a charge of 0, with one unpaired electron and 80% of the atoms' spin on one Pb and four P, it has 4 P at 2.64 Å, where Ga had 4 P at 2.36 Å. At a charge of −1, it has 4 P at 2.71 to 2.83 Å, where Ga had 4 P at 2.36 Å, and lies 0.3 Å off the site, and one P atom has moved 0.7 Å away from the defect's site.", "These energies put the crystal 3 meV per atom above its competing phases of other formulas, which is within the functional's error, so it is taken as level with them, which narrows the chemical potentials' range or fixes them.", "The atoms then move, by 1.1 amu^½ Å in mass-weighted distance, and give 0.19 eV to phonons, so the emission peaks at 1.40 eV. Of that relaxation, 0.04 eV is the correction for the cell's size, mostly for the ions' polarisation beyond it. The motion and its forces are only those within the cell. By the forces that set off that motion, the phonons' mean energy is 38 meV, and so the Huang–Rhys factor is 4.9. That makes the band 0.20 eV wide at half its height in the cold, and 0.25 eV at 300 K. The two states' parabolas cross 2.7 eV up, which is the classical barrier to capture without light. Any error in HSE06's gap passes into these energies. Stiff modes rule the phonons' mean energy, so the Huang–Rhys factor is a lower bound. In our tests of an earlier version of this method in GaN, emission peaks were 0.15 to 0.9 eV too low, or 4 to 26% of its gap.", "The chemical potentials rest on energies at 0 K in r²SCAN, by our DFT code, of the elements, the host and any competing phases, each relaxed within its symmetry and searched for lower magnetic states in small cells. Those phases were picked from lists of known and predicted crystals by earlier calculations and learned potentials' estimates, so one may have been missed. Unmeasured cells that seem to be only the host with a little of the guest weren't counted.", "The potentials depend on a compound of which our lists have no measured structure. If it isn't really so stable, the defect would usually cost less."], "on HSE06": ["Our DFT code then relaxed the perfect cell and three of the defect's structures in HSE06, on the same lattice. The perfect cell's atoms hardly moved. The valence-band top and the gap of 2.29 eV are HSE06's by our DFT code for the crystal's own cell, whose atoms were relaxed likewise, but on a k-mesh and with its symmetry kept. That hardly changed the gap.", "At each structure's end our DFT code searched for a lower electronic state, with the net spin free. The atoms were held in that search, so it can miss a state that is lower only once they have moved. For the states that count it found none more than 0.03 eV lower.", "With r²SCAN, VASP also relaxed the states that are stable or nearly so in a larger supercell, of 96 atoms whose images lie 13.4 Å apart, and corrected them likewise. That changed their energies by −0.02 eV at +1, 0.00 eV at 0 and +0.02 eV at −1. HSE06 wasn't run in that cell, and its energies at those charges are given the same changes. Any other charge takes the change of the nearest one that was repeated.", "As the Fermi level rises through the gap, the defect's charge goes from +1 to 0, then −1. (+1/0) lies 1.70 eV above the valence-band top and 0.59 eV below the conduction-band bottom. (0/−1) lies 2.04 eV above the valence-band top and 0.25 eV below the conduction-band bottom.", "At a charge of +1, it has 4 P at 2.54 Å, where Ga had 4 P at 2.36 Å. At a charge of 0, with one unpaired electron and 65% of the atoms' spin on four P and one Pb, it has 4 P at 2.64 Å, where Ga had 4 P at 2.36 Å. At a charge of −1, it has 4 P at 2.70 to 2.79 Å, where Ga had 4 P at 2.36 Å, and lies 0.3 Å off the site, and one P atom has moved 0.7 Å away from the defect's site.", "The defect's own relaxation in HSE06 gained 0.01 eV at +1, 0.00 eV at 0 and 0.00 eV at −1.", "At a charge of 0 the defect can capture a hole from the valence-band top, which frees 1.70 eV. The atoms then move, by 1.3 amu^½ Å in mass-weighted distance, and give 0.23 eV to phonons, so the emission peaks at 1.47 eV. Of that relaxation, 0.04 eV is the correction for the cell's size, mostly for the ions' polarisation beyond it. The motion and its forces are only those within the cell. By the forces that set off that motion, the phonons' mean energy is 38 meV, and so the Huang–Rhys factor is 6.1. That makes the band 0.22 eV wide at half its height in the cold, and 0.28 eV at 300 K. The two states' parabolas cross 2.3 eV up, which is the classical barrier to capture without light. Any error in HSE06's gap passes into these energies. Stiff modes rule the phonons' mean energy, so the Huang–Rhys factor is a lower bound. This hybrid's light, as it's calculated here, wasn't checked against measurement."], "on DD-RSH-CAM": ["Our DFT code then relaxed the perfect cell and three of the defect's structures in DD-RSH-CAM, on the same lattice. The perfect cell's atoms moved by up to 0.01 Å, which gained 0.01 eV, and the defect's structures were given the same moves beforehand. The valence-band top and the gap of 2.38 eV are DD-RSH-CAM's by our DFT code for the crystal's own cell, whose atoms were relaxed likewise, but on a k-mesh and with its symmetry kept. That widened the gap by 0.01 eV. DD-RSH-CAM's share of exact exchange falls from 100% at short range to 11% at long range, which is the inverse of the crystal's electronic permittivity, and is half way between at 0.4 Å.", "At each structure's end our DFT code searched for a lower electronic state, with the net spin free. The atoms were held in that search, so it can miss a state that is lower only once they have moved. For the states that count it found none more than 0.03 eV lower.", "With r²SCAN, VASP also relaxed the states that are stable or nearly so in a larger supercell, of 96 atoms whose images lie 13.4 Å apart, and corrected them likewise. That changed their energies by −0.02 eV at +1, 0.00 eV at 0 and +0.02 eV at −1. DD-RSH-CAM wasn't run in that cell, and its energies at those charges are given the same changes. Any other charge takes the change of the nearest one that was repeated.", "As the Fermi level rises through the gap, the defect's charge goes from +1 to 0, then −1. (+1/0) lies 1.82 eV above the valence-band top and 0.56 eV below the conduction-band bottom. (0/−1) lies 2.13 eV above the valence-band top and 0.24 eV below the conduction-band bottom.", "That puts (+1/0) 0.70 eV and (0/−1) 0.27 eV below HSE06's conduction-band bottom.", "At a charge of +1, it has 4 P at 2.54 Å, where Ga had 4 P at 2.37 Å. At a charge of 0, with one unpaired electron and 62% of the atoms' spin on four P and one Pb, it has 4 P at 2.63 Å, where Ga had 4 P at 2.37 Å. At a charge of −1, it has 4 P at 2.69 to 2.78 Å, where Ga had 4 P at 2.37 Å, and lies 0.3 Å off the site, and one P atom has moved 0.7 Å away from the defect's site.", "The defect's own relaxation in DD-RSH-CAM gained 0.01 eV at +1, 0.00 eV at 0 and 0.01 eV at −1.", "At a charge of 0 the defect can capture a hole from the valence-band top, which frees 1.82 eV. The atoms then move, by 1.2 amu^½ Å in mass-weighted distance, and give 0.20 eV to phonons, so the emission peaks at 1.61 eV. Of that relaxation, 0.04 eV is the correction for the cell's size, mostly for the ions' polarisation beyond it. The motion and its forces are only those within the cell. By the forces that set off that motion, the phonons' mean energy is 40 meV, and so the Huang–Rhys factor is 5.1. That makes the band 0.21 eV wide at half its height in the cold, and 0.26 eV at 300 K. The two states' parabolas cross 3.2 eV up, which is the classical barrier to capture without light. Any error in DD-RSH-CAM's gap passes into these energies. Stiff modes rule the phonons' mean energy, so the Huang–Rhys factor is a lower bound. This hybrid's light, as it's calculated here, wasn't checked against measurement."]}, "run_times": ["HSE06 single point, with a search for lower states, in our DFT code, 2 runs (48 atoms): 36 to 96 s each on 8 vCPUs (AMD EPYC).", "HSE06 relaxation, with a search for lower states, in our DFT code, 4 runs (48 atoms): 35 to 272 s each on 8 vCPUs (AMD EPYC, Intel Xeon).", "HSE06 band edges of the host in our DFT code (8 atoms): 6 s on 16 vCPUs (AMD EPYC).", "HSE06 relaxation of the host's own cell in our DFT code (8 atoms): 9 s on 8 vCPUs (AMD EPYC).", "HSE06 band edges of the host in our DFT code (8 atoms): 7 s on 8 vCPUs (AMD EPYC).", "DD-RSH-CAM single point, with a search for lower states, in our DFT code, 2 runs (48 atoms): 52 to 88 s each on 8 vCPUs (AMD EPYC, Intel Xeon).", "DD-RSH-CAM relaxation, with a search for lower states, in our DFT code, 4 runs (48 atoms): 55 to 397 s each on 8 vCPUs (AMD EPYC, Intel Xeon).", "DD-RSH-CAM band edges of the host in our DFT code (8 atoms): 7 s on 16 vCPUs (AMD EPYC).", "DD-RSH-CAM relaxation of the host's own cell in our DFT code (8 atoms): 35 s on 8 vCPUs (Intel Xeon).", "DD-RSH-CAM band edges of the host in our DFT code (8 atoms): 15 s on 8 vCPUs (AMD EPYC).", "HSE06 single point of a reference in our DFT code, 2 runs (1 to 4 atoms): 15 to 23 s each on 8 vCPUs (AMD EPYC).", "r²SCAN single point, with a search for lower states, in our DFT code, 4 runs (48 atoms): 21 to 68 s each on 8 vCPUs (AMD EPYC, Intel Xeon).", "r²SCAN single point of a reference in our DFT code, 2 runs (1 to 4 atoms): 6 s each on 8 vCPUs (AMD EPYC).", "G₀W₀ of the host in our DFT code (8 atoms): 8 s on 16 vCPUs (AMD EPYC).", "G₀W₀ of a doped supercell in our DFT code, 2 runs (48 atoms): 34 to 35 s each on 16 vCPUs (AMD EPYC, Intel Xeon)."]}